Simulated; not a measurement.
{"formula": "NaLaZr2O6", "space_group": "Imm2", "property": "refractive index and optical absorption", "method": {"name": "r²SCAN by independent particles, moved to HSE06's gap, without excitons, local fields, phonons or spin–orbit coupling", "program": "dft", "known_error": "In our tests on 54 crystals with direct gaps over 1.2 eV, it missed the refractive index measured below the gap by 3% on average, while Abbe numbers were about a quarter too high, and absorption near the edge was often only half the measured."}, "notes": ["r²SCAN misplaces the f levels of La, so the transitions from or to them are unreliable.", "Coordinates of k are in the reciprocal axes of the conventional cell.", "The remaining notes are on the crystal's structure and ground state.", "The gap in r²SCAN is typically 20 to 30% too narrow, by our tests."], "values": {"refractive_index_at_long_wavelengths": 2.02, "electronic_permittivity": 4.07, "refractive_index_at_589_nm": 2.06, "refractive_index_at_589_nm_by_polarisation": {"along a": 2.05, "along b": 2.06, "along c": 2.07}, "birefringence_at_long_wavelengths": 0.024, "birefringence_at_589_nm": 0.025, "abbe_number": 35, "onset_of_direct_absorption_at_1_per_μm_eV": 5.55, "onset_above_band_gap_eV": 0.28, "onset_of_direct_absorption_at_10_per_μm_eV": 5.73, "direct_absorption_at_589_nm_per_μm": 0, "efficiency_of_an_ideal_solar_cell_0.5_μm_thick_by_direct_absorption_percent": 0.0}, "structure": {"cell": {"a": 5.807, "b": 8.095, "c": 5.753}, "sites": [["Na", "2a", 0, 0, 0], ["La", "2b", 0, 0.5, 0.0331], ["Zr", "4d", 0, 0.2478, 0.5155], ["O", "2a", 0, 0, 0.4211], ["O", "2b", 0, 0.5, 0.6232], ["O", "8e", 0.2421, 0.3055, 0.2561]], "relaxed_in": "r²SCAN", "starting_structure": "a calculated one from the Materials Project"}, "ground_state": {"method": "r²SCAN", "program": "dft", "energy_above_hull_meV_per_atom": 42, "magnetic_order": "none"}, "notes_on_the_results": {"notes": ["Every transition is moved up by 1.02 eV, which makes the least direct gap 5.38 eV, as in HSE06. The band gap in HSE06 is 5.27 eV, and without phonons nothing is absorbed between the two.", "The transition across r²SCAN's least direct gap, at a point near k = (0, 0.28, 0), is weak: its Kane energy 2|p|²/m is 0.09 eV, as a mean over polarisations (0.26 along a, 0.00 along b and 0.00 along c). The first transition at that point whose mean Kane energy is 1 eV or more lies 0.97 eV higher.", "The polarisations' onsets lie close together: their spread, from where one reaches 1 per μm to where all do, is 0.06 eV.", "Up to 12 eV, the mean ε₂, smoothed by 0.1 eV, has peaks of 5.9 at 7.0 eV, 5.7 at 7.8 eV and 5.1 at 9.4 eV.", "The onsets share the error of HSE06's gap. In our tests on crystals other than halides to which it gave 4 to 6 eV, HSE06 missed 14 measured band gaps by 0.4 eV on average, nearly always too narrow, and 28 edges of absorption by as much, either way."]}, "run_times": {"this_property": ["HSE06 single point with band energies (10 atoms, 48 k-points, bands at 7 k-points): 14 s on 16 vCPUs (Intel Xeon).", "r²SCAN single point with independent-particle optics (10 atoms, 5×5×5 k-mesh, 92 bands, k·p interpolation between the k-points): 56 s on 4 vCPUs (Intel Xeon).", "r²SCAN single point with independent-particle optics (10 atoms, 5×5×5 k-mesh, 1 k-point for the optics, 40 empty bands): 13 s on 4 vCPUs (AMD EPYC).", "Together these used 8.3 vCPU-minutes."]}}